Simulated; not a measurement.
{"formula": "K3NpSb3Se8", "space_group": "R-3m", "property": "Bader charges", "method": {"name": "r²SCAN+rVV10, with Bader's analysis of the density", "program": "our DFT code", "known_error": "In our tests on over 100 crystals, our DFT code's and VASP's mean charges of an element differed by 0.01 e in the median, and by about 0.3 e at most, in perchlorates, where our DFT code's match a calculation with all the electrons."}, "notes": ["A Bader charge is not an oxidation state: in a salt it's usually smaller, and in an alloy it also counts how the atoms share the space.", "Our own script averages the atoms' charges, and gives any maximum of the density on a bond between two like atoms of a non-metal or metalloid to those atoms.", "The remaining notes are on the crystal's structure and ground state.", "A partly filled 5f shell has several states in r²SCAN, and a calculation can end in one that is up to 0.1 eV per atom above the lowest, with another gap and another ranking of the magnetic orders.", "The ground state's moments on neptunium are the spins alone, without the orbital moments that spin–orbit coupling brings. The real moments on neptunium, and their order, may be quite different, or they may vanish.", "r²SCAN puts the filled 5f levels of neptunium too high and the empty ones too low, so the real gap may be much wider than r²SCAN's.", "The ground state leaves out spin–orbit coupling, which may narrow its gap.", "r²SCAN+rVV10 can choose the wrong magnetic order, or give one to a crystal that really has none."], "values": {"mean_charges_e": {"K": 0.8, "Np": 1.87, "Sb": 1.09, "Se": -0.94}, "mean_basin_volumes_Å3": {"K": 22.2, "Np": 20.4, "Sb": 22.3, "Se": 37.0}}, "structure": {"cell": {"a": 8.308, "c": 23.092}, "sites": [["K", "9d", 0.5, 0, 0.5], ["Np", "3a", 0, 0, 0], ["Sb", "9e", 0.5, 0, 0], ["Se", "6c", 0, 0, 0.2633], ["Se", "18h", 0.164, 0.836, 0.0678]], "relaxed_in": "r²SCAN+rVV10", "starting_structure": "a calculated one from the Alexandria database"}, "ground_state": {"method": "r²SCAN+rVV10", "program": "our DFT code", "energy_above_hull_meV_per_atom": null, "magnetic_order": "antiferromagnetic"}, "notes_on_the_results": {"notes": ["The basins leave out 2% of the cell, where the density is under 0.001 electrons per bohr³.", "The remaining notes are on the crystal's structure and ground state.", "The spins lie 8.3 Å or more apart and hardly couple, so they would be paramagnetic at all but the lowest temperatures.", "The f electrons can settle in several states here, and a plain start needn't reach the lowest. So after a first relaxation and search of the magnetic orders, our DFT code searched for it, on coarse settings and with no symmetry imposed. The r²SCAN+rVV10 structure and order were then found again, starting from that search's orbitals. A lower state may still exist, as in a larger cell. The crystal isn't compared with competing phases, since their orbitals weren't searched in that way. The ground state wasn't run with spin–orbit coupling, since such a run can't be started from chosen orbitals here."]}, "run_times": {"this_property": ["Our DFT code, r²SCAN+rVV10 single point with Bader charges (30 atoms, 54 k-points, spin-polarised): 6.6 min on 16 vCPUs (Intel Xeon)."]}}